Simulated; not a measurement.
{"formula": "Ca2RuPdN", "space_group": "P4/mmm", "property": "Bader charges", "method": {"name": "r²SCAN, with Bader's analysis of the density", "program": "our DFT code", "known_error": "In our tests on over 100 crystals, our DFT code's and VASP's mean charges of an element differed by 0.01 e in the median, and by about 0.3 e at most, in perchlorates, where our DFT code's match a calculation with all the electrons."}, "notes": ["A Bader charge is not an oxidation state: in a salt it's usually smaller, and in an alloy it also counts how the atoms share the space.", "Our own script averages the atoms' charges, and gives any maximum of the density on a bond between two like atoms of a non-metal or metalloid to those atoms.", "Electrons between the atoms, as in an electride, count as an atom's unless the density has a maximum there."], "structure": {"cell": {"a": 4.915, "c": 3.764}, "sites": [["Ca", "2e", 0, 0.5, 0.5], ["Ru", "1a", 0, 0, 0], ["Pd", "1c", 0.5, 0.5, 0], ["N", "1b", 0, 0, 0.5]], "relaxed_in": "r²SCAN", "starting_structure": "a calculated one from the Alexandria database"}, "values": {"mean_charges_e": {"Ca": 1.38, "Ru": -0.14, "Pd": -1.18, "N": -1.44}, "mean_basin_volumes_Å3": {"Ca": 12.9, "Ru": 22.9, "Pd": 30.1, "N": 12.2}}, "ground_state": {"method": "r²SCAN", "program": "our DFT code", "energy_above_hull_meV_per_atom": 105, "magnetic_order": "none"}, "run_times": {"this_property": ["Our DFT code, r²SCAN single point with Bader charges (5 atoms, 882 k-points): 19 s on 4 vCPUs (Intel Xeon)."]}}